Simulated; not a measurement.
{"material": "amorphous Al₈₀La₂₀ oxide", "family": "amorphous high-κ oxides", "design": {"base": "Al", "second": "La", "second_percent": 20, "third": null, "third_percent": 0, "fourth": null, "fourth_percent": 0, "nitrogen": 0}, "nominal_atomic_percent": {"Al": 32.0, "La": 8.0, "O": 60.0}, "method": "One cell of this glass, which learned potentials quenched from the melt and DFT then relaxed. One cell's values scatter about the glass's. Springs kept the hot anions from pairing. So fast a quench leaves more disorder than a real glass has, and the composition may really crystallise or unmix. VASP then calculated the cells in r²SCAN+rVV10 at one k-point, without spin. A cell counts as relaxed if no force is over 0.15 eV/Å. A learned potential proposes how the ions follow a strain or a field, and directions in which it slides are pinned. That can leave one cell's modulus a fifth too high. The moduli are Voigt's averages, an upper bound. Neighbours are counted within 1.32 times the cation's usual distance to its three nearest anions, and their means are over the cations. The mean bond length averages each kind of bond's median. The formation energy is from the elements' crystals and molecules, whose runs had their own cutoff and k-meshes, with no correction. The electrons' responses are plain r²SCAN's. The spectrum is of independent electrons on a finer mesh, with the empty bands raised by HSE06's shift. Tauc's line is fitted where α is 30,000 to 200,000 per cm, and no gap is given where it ends well below the cells' lowest transitions. The index is at 633 nm, from ε∞ in a finite field, with that spectrum's dispersion.", "check_against_measurements": {"summary": "Against measurements on dense films and bulk glasses of oxides and oxynitrides, this method's mean error, and its root-mean-square error in a change, were: density 1% low and 5% (45 cases); Young's modulus 18% low and 21% (29 cases); index 1% high and 3% (34 cases); dielectric constant κ 3% low and 37% (76 cases); Tauc gap 13% low and 23% (31 cases, and 1 with no value). Over amorphous materials of all sorts, they were 1% high and 2% for 50 bond lengths, and 1% high and 13% for 53 coordination numbers. No formation energy or thermal conductivity was compared.", "properties": {"density": {"bar": "met", "least_change_taken_as_resolved": "12%"}, "Young's modulus": {"bar": "missed, with an error in a change of 21% (23% among films), against a bar of 11% and 64% for predicting no change", "least_change_taken_as_resolved": "26%"}, "refractive index": {"bar": "missed, with an error in a change of 4.1% among films, against a bar of 3.5% and 19% for predicting no change", "least_change_taken_as_resolved": "7%"}, "dielectric constant κ": {"bar": "missed, with an error in a change of 37% (45% among films), against a bar of 15% and 90% for predicting no change", "least_change_taken_as_resolved": "57%"}, "Tauc gap": {"bar": "missed, with an error in a change of 23%, against a bar of 9% and 39% for predicting no change", "least_change_taken_as_resolved": "26%"}, "mean bond length": {"bar": "missed, with an error in a change of 2.7% among films, against a bar of 2% and 22% for predicting no change", "least_change_taken_as_resolved": "4%"}, "mean coordination number": {"bar": "missed, with an error in a change of 13% (15% among films), against a bar of 10% and 69% for predicting no change", "least_change_taken_as_resolved": "17%"}}}, "atoms_in_the_cell": {"Al": 32, "La": 8, "O": 60}, "density_g_per_cm3": 3.914, "youngs_modulus_gpa": 115.265, "mean_coordination": 4.9, "mean_bond_length_angstrom": 2.001, "formation_energy_ev_per_atom": -3.346, "static_dielectric_constant": 12.287, "refractive_index": 1.755, "tauc_gap_ev": 6.211, "bulk_modulus_gpa": 110.21, "shear_modulus_gpa": 43.473, "electronic_dielectric_constant": 3.029, "hse06_gap_between_levels_at_gamma_ev": 5.549, "failures": [], "structure_from_the_learned_potential": {"cubic_cell_side_angstrom": 10.755, "positions_angstrom": {"Al": [[7.688, 2.102, 2.882], [5.561, 0.369, 1.967], [9.295, 6.912, 2.531], [3.207, 5.161, 6.151], [8.032, 9.777, 2.934], [3.459, 0.842, 10.048], [9.908, 4.145, 1.335], [0.934, 8.732, 4.132], [5.678, 7.872, 2.311], [7.495, 2.54, 0.176], [0.79, 6.878, 6.944], [10.451, 2.327, 9.898], [6.468, 7.046, 10.159], [5.912, 6.689, 7.077], [5.91, 4.881, 1.597], [0.957, 8.047, 1.474], [7.733, 4.535, 4.17], [4.352, 1.373, 4.208], [1.227, 2.658, 6.904], [3.224, 0.19, 7.012], [6.46, 4.218, 9.124], [5.683, 3.677, 6.205], [8.464, 0.268, 8.935], [0.57, 10.46, 10.426], [3.625, 3.831, 3.631], [3.361, 8.23, 6.12], [3.263, 9.31, 2.928], [8.872, 8.743, 0.189], [7.563, 7.409, 4.845], [5.721, 1.648, 8.216], [6.082, 10.017, 10.019], [3.449, 3.767, 8.725]], "La": [[9.661, 5.764, 9.118], [0.242, 4.992, 4.52], [0.075, 10.015, 6.878], [2.9, 7.755, 9.436], [6.624, 10.368, 5.975], [2.261, 4.541, 0.734], [0.331, 1.45, 3.194], [8.823, 2.827, 6.725]], "O": [[3.045, 2.598, 10.013], [8.761, 0.587, 2.935], [8.657, 6.129, 4.013], [6.451, 2.011, 6.646], [10.65, 5.387, 6.852], [0.208, 7.375, 2.98], [0.338, 2.871, 5.416], [3.182, 5.304, 9.502], [2.615, 4.989, 4.513], [5.422, 8.424, 9.869], [4.992, 8.166, 6.686], [6.192, 7.194, 3.817], [10.172, 10.438, 9.106], [4.071, 0.082, 2.905], [8.769, 3.093, 4.121], [6.75, 4.33, 0.143], [0.347, 7.88, 5.602], [7.476, 7.238, 6.55], [8.752, 2.889, 1.455], [4.215, 4.541, 2.102], [9.414, 5.796, 1.257], [8.65, 8.415, 1.94], [2.762, 8.612, 4.512], [8.094, 4.28, 8.439], [6.416, 9.557, 2.174], [2.278, 10.267, 10.076], [6.585, 0.028, 8.477], [0.358, 10.346, 4.56], [0.499, 3.921, 2.443], [7.216, 4.434, 5.797], [2.555, 3.823, 7.169], [8.708, 0.385, 7.091], [2.875, 2.264, 3.389], [4.876, 0.198, 0.205], [6.652, 1.639, 1.43], [4.641, 3.122, 4.903], [2.564, 6.702, 6.719], [1.581, 9.396, 2.414], [10.69, 3.995, 10.502], [6.185, 1.14, 3.781], [1.765, 6.87, 0.524], [6.039, 6.01, 8.783], [4.026, 8.143, 1.968], [7.844, 10.068, 10.445], [2.61, 9.32, 7.278], [8.196, 7.426, 10.019], [0.581, 7.556, 8.509], [1.743, 1.018, 6.864], [6.331, 2.409, 9.607], [6.734, 4.07, 2.881], [5.066, 3.559, 7.999], [0.073, 2.63, 8.206], [4.29, 0.311, 5.65], [4.913, 5.403, 6.295], [8.747, 1.846, 9.745], [6.118, 6.609, 1.111], [10.634, 8.958, 0.393], [8.08, 9.077, 4.544], [4.126, 0.85, 8.37], [0.436, 1.293, 0.394]]}}, "structure_relaxed_by_dft": {"cubic_cell_side_angstrom": 10.758, "positions_angstrom": {"Al": [[7.695, 2.115, 2.876], [5.57, 0.371, 1.971], [9.3, 6.918, 2.523], [3.205, 5.16, 6.154], [8.032, 9.789, 2.931], [3.459, 0.842, 10.058], [9.918, 4.144, 1.335], [0.919, 8.734, 4.13], [5.662, 7.874, 2.306], [7.494, 2.542, 0.175], [0.78, 6.874, 6.939], [10.456, 2.322, 9.899], [6.47, 7.047, 10.16], [5.907, 6.689, 7.082], [5.909, 4.88, 1.601], [0.969, 8.057, 1.474], [7.731, 4.543, 4.165], [4.365, 1.368, 4.219], [1.231, 2.655, 6.905], [3.232, 0.186, 7.021], [6.463, 4.224, 9.128], [5.686, 3.68, 6.207], [8.466, 0.276, 8.942], [0.578, 10.453, 10.432], [3.624, 3.82, 3.639], [3.354, 8.226, 6.111], [3.255, 9.321, 2.927], [8.878, 8.749, 0.189], [7.552, 7.409, 4.837], [5.718, 1.655, 8.22], [6.083, 10.024, 10.026], [3.452, 3.765, 8.727]], "La": [[9.685, 5.771, 9.141], [0.237, 4.988, 4.519], [0.085, 10.009, 6.888], [2.917, 7.757, 9.424], [6.631, 10.365, 5.993], [2.271, 4.552, 0.736], [0.339, 1.441, 3.201], [8.828, 2.838, 6.73]], "O": [[3.043, 2.599, 10.015], [8.772, 0.596, 2.932], [8.646, 6.139, 4.0], [6.457, 2.022, 6.652], [10.658, 5.371, 6.854], [0.21, 7.385, 2.977], [0.337, 2.862, 5.417], [3.192, 5.31, 9.494], [2.613, 4.979, 4.518], [5.426, 8.428, 9.863], [4.983, 8.163, 6.697], [6.173, 7.197, 3.815], [10.174, 10.45, 9.117], [4.084, 0.08, 2.914], [8.787, 3.117, 4.119], [6.745, 4.333, 0.147], [0.34, 7.869, 5.594], [7.467, 7.24, 6.542], [8.755, 2.897, 1.45], [4.217, 4.524, 2.104], [9.432, 5.798, 1.251], [8.658, 8.426, 1.941], [2.749, 8.618, 4.508], [8.102, 4.295, 8.447], [6.415, 9.552, 2.164], [2.284, 10.257, 10.073], [6.59, 0.039, 8.485], [0.339, 10.346, 4.568], [0.512, 3.926, 2.439], [7.215, 4.442, 5.793], [2.559, 3.819, 7.171], [8.715, 0.386, 7.101], [2.873, 2.25, 3.411], [4.878, 0.201, 0.208], [6.657, 1.639, 1.43], [4.651, 3.116, 4.904], [2.554, 6.702, 6.716], [1.569, 9.422, 2.416], [10.704, 3.987, 10.507], [6.199, 1.13, 3.782], [1.76, 6.874, 0.512], [6.032, 6.01, 8.786], [4.009, 8.149, 1.963], [7.848, 10.069, 10.443], [2.614, 9.316, 7.277], [8.199, 7.425, 10.025], [0.563, 7.568, 8.498], [1.75, 1.014, 6.872], [6.33, 2.417, 9.61], [6.739, 4.058, 2.877], [5.068, 3.555, 7.999], [0.078, 2.624, 8.209], [4.3, 0.305, 5.66], [4.911, 5.402, 6.305], [8.747, 1.854, 9.748], [6.109, 6.611, 1.108], [10.639, 8.957, 0.394], [8.056, 9.083, 4.54], [4.13, 0.846, 8.38], [0.434, 1.285, 0.396]]}}, "run_times": ["melt and quench on the learned potential PET-MAD-S 1.6 (with VASP's single points, to correct its pressure), 6 runs (100 atoms): 4,714 to 11,483 s each on 4 vCPUs (AMD EPYC, Intel Xeon).", "r²SCAN+rVV10 relaxation in VASP, 6 runs (100 atoms): 334 to 596 s each on 16 vCPUs (AMD EPYC).", "r²SCAN response to a field in VASP, 4 runs (100 atoms): 1,018 to 1,665 s each on 16 vCPUs (AMD EPYC, Intel Xeon).", "r²SCAN+rVV10 force constants in VASP, 4 runs (100 atoms): 538 to 1,005 s each on 16 vCPUs (AMD EPYC, Intel Xeon).", "r²SCAN+rVV10 elastic constants in VASP, 6 runs (100 atoms): 732 to 1,639 s each on 16 vCPUs (AMD EPYC, Intel Xeon).", "HSE06 levels in VASP, 4 runs (100 atoms): 161 to 260 s each on 16 vCPUs (AMD EPYC, Intel Xeon).", "r²SCAN optical spectrum in VASP, 4 runs (100 atoms): 525 to 1,573 s each on 16 vCPUs (AMD EPYC)."]}